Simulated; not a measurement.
{"formula": "Li3PuCl7", "space_group": "Cm", "property": "band gap", "method": {"name": "HSE06, without phonons or spin–orbit coupling", "program": "dft", "known_error": "We have no test on such magnets, and in our tests on four magnetic dioxides of actinides HSE06 missed the measured gap by 0.3 eV on average."}, "notes": ["The least direct gap is taken within one spin.", "Spin–orbit coupling, which is left out, splits a partly filled f shell, and may change this gap markedly.", "Coordinates of k are in the reciprocal axes of the conventional cell.", "The remaining notes are on the crystal's structure and ground state.", "A partly filled 5f shell has several states in r²SCAN, and a calculation can end in one that is up to 0.1 eV per atom above the lowest, with another gap and another ranking of the magnetic orders.", "r²SCAN puts the filled 5f levels of plutonium too high and the empty ones too low, so the real gap may be much wider than r²SCAN's, as it was by 1.5 to 2 eV in our tests of three dioxides.", "r²SCAN+rVV10 can choose the wrong magnetic order, or give one to a crystal that really has none."], "caution": "The crystal's structure or ground state is in some doubt; see the notes after the results.", "structure": {"cell": {"a": 12.051, "b": 7.702, "c": 8.752, "beta": 139.44}, "sites": [["Li", "2a", 0, 0, 0], ["Li", "4b", 0.0373, 0.2747, 0.6574], ["Pu", "2a", 0.5896, 0, 0.191], ["Cl", "2a", 0.4814, 0, 0.7853], ["Cl", "2a", 0.5868, 0, 0.4883], ["Cl", "2a", 0.9492, 0, 0.6721], ["Cl", "4b", 0.2428, 0.219, 0.2522], ["Cl", "4b", 0.355, 0.2461, 0.9802]], "relaxed_in": "r²SCAN+rVV10", "starting_structure": "a calculated one from the Alexandria database"}, "values": {"band_gap_eV": 2.23, "gap_type": "indirect", "valence_top_at": "Γ", "conduction_bottom_at": "zone-boundary point k = (1, 0, −0.5)", "least_direct_gap_eV": 2.3, "least_direct_gap_at": "Γ", "band_gap_with_spin_orbit_eV": null}, "ground_state": {"method": "r²SCAN+rVV10", "program": "dft", "energy_above_hull_meV_per_atom": 59, "band_gap_eV": 1.01, "band_gap_with_spin_orbit_eV": 1.0, "magnetic_order": "ferromagnetic", "kind_of_order_is_decided_in_this_method": false}, "notes_on_the_results": {"notes": ["Both edges belong to the majority spin.", "HSE06 with spin–orbit coupling isn't set up here for magnets. The change that the coupling makes in r²SCAN+rVV10 would leave a gap of 2.21 eV, but what it does to this partly filled shell there needn't hold in HSE06.", "The remaining notes are on the crystal's structure and ground state.", "The crystal's relaxation moved far from the starting structure.", "The ground state's moments on plutonium are the spins alone, without the orbital moments that spin–orbit coupling brings. The real moments on plutonium, and their order, may be quite different, or they may vanish.", "The magnetic order is undecided, since the lowest states are too close to rank with confidence.", "The gap depends on the order: in r²SCAN+rVV10 and on the same k-points, another state, with opposed spins and no net moment, has a gap that is 0.08 eV wider.", "A run with spin–orbit coupling can settle in several states, so it was started both afresh and from the saved density of a run without the coupling. The start from the density gives the values with the coupling, since it ended 24 meV per Pu atom below the fresh start, which had a gap of 0.99 eV. These starts can't rule out a still lower state. Each run that read the density was on the DFT code, and its time includes a repeat of the run that saved it."]}, "run_times": {"this_property": ["HSE06 single point with band energies, 2 runs (11 atoms, 3×3×3 k-mesh, bands at 5 k-points, spin-polarised): 3.9 to 18 min each on 16 vCPUs (Intel Xeon).", "PBEsol+U single point, 2 runs (11 atoms, 12 k-points, spin-polarised): 13 to 30 s each on 4 vCPUs (Intel Xeon).", "PBEsol+U search for the lowest filling of the orbitals (11 atoms, 12 k-points, spin-polarised, light settings): 1.9 min on 4 vCPUs (Intel Xeon).", "Together these used 5.9 vCPU-hours."]}}